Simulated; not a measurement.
{"formula": "Ca2CoZnN", "space_group": "P4/mmm", "property": "magnetic ground state among collinear orders", "method": {"name": "r²SCAN", "program": "dft", "known_error": "On metals of V to Ni other than oxides and halides in our tests, it told rightly whether a magnet has a net moment or is an antiferromagnet in 82 of 96, made strong magnets' net moments 14% too large on average, and gave moments to 13 of 22 that have no magnetic order. Its competing phases and elements may have used any of our builds. Put on one zero, their energies agreed within 0.13 meV per atom in nine of ten, but about one magnetic run in fifty ended in another state."}, "notes": ["The moments are spins alone, and a site's is that within a sphere whose radius is about 0.4 of its atom's shortest bond.", "Plain r²SCAN's moments in the antiferromagnetic metals that we tested were about right where the measured ones are large, but 1 to 2 μB too high where those are about 2 μB or less. Plain r²SCAN also gives moments, small or large, to many metals that have no magnetic order.", "r²SCAN puts the magnetic metals Cr, Fe and Co too low in energy beside many of their compounds, so this crystal's energy above the hull may be too high."], "caution": "Some of these results are doubtful; see the notes after them.", "structure": {"cell": {"a": 5.023, "c": 3.554}, "sites": [["Ca", "2e", 0, 0.5, 0.5], ["Co", "1a", 0, 0, 0], ["Zn", "1c", 0.5, 0.5, 0], ["N", "1b", 0, 0, 0.5]], "relaxed_in": "r²SCAN", "starting_structure": "a calculated one from the Alexandria database"}, "values": {"magnetic_order": "antiferromagnetic", "kind_of_order_is_decided_in_this_method": true, "net_moment_μB_per_formula_unit": 0.0, "site_moments_μB": {"Co": [1.18, -1.18], "Zn": [0.05, -0.05]}, "list_of_orders": [{"order": "the ground state's order (spins opposed in all of the Co–Co pairs at 3.52 Å and none at 5.01 Å)", "energy_meV_per_magnetic_atom": -63}, {"order": "spins opposed in all of the Co–Co pairs at 3.52 Å and half at 5.01 Å", "energy_meV_per_magnetic_atom": -59}, {"order": "spins opposed in all of the Co–Co pairs at 3.52 Å and 1/4 at 5.01 Å", "energy_meV_per_magnetic_atom": -58}, {"order": "spins opposed in all of the Co–Co pairs at 3.52 Å and all at 5.01 Å", "energy_meV_per_magnetic_atom": -44}, {"order": "no moments", "energy_meV_per_magnetic_atom": 0}]}, "ground_state": {"method": "r²SCAN", "program": "dft", "energy_above_hull_meV_per_atom": 111}, "notes_on_the_results": {"notes": ["By their coarse meshes of k-points, the list's energies can be several meV off.", "Spins are opposed in all of the Co–Co pairs at 3.55 Å and in none at 5.02 Å. The spins form alternating (001) layers, 3.6 Å apart. The pairs that N bridges at over 140° are Co–N–Co at 3.55 Å (180°), all opposed.", "This is the lowest state found from nine collinear starts. The list's distances and energies, per Co, are from rougher runs with fewer k-points, on the structure relaxed from parallel spins. With the two compared states relaxed and with the full k-points, this state lies 67 meV per Co below the state without moments."]}}